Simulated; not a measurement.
{"formula": "ErPdZn", "space_group": "P-62m", "property": "surface energy and work function", "of": {"face": "(1 0 -1 0)", "terminations": ["half a plane of Zn, with Pd at 0.51 Å beneath it as cut", "half a plane of Zn, with ErPdZn at 1.57 Å beneath it as cut"]}, "method": {"name": "r²SCAN on a slab", "program": "our DFT code", "known_error": "In our r²SCAN tests, work functions were 0.2 eV too low on average and up to 0.7 (37 faces of 16 crystals), and five elements' mean surface energies within 21% of measurement; compounds' are untested."}, "notes": ["The surface stress is rough: in our test on one face of a metal, it went from 0.8 to 1.9 N/m with the mesh and the thickness.", "The cut leaves half of one plane on each side, and a face that ends in a whole plane can have very different values.", "The cut breaks 18.3 Er–Zn (3.12 to 3.17 Å), 11.0 Er–Pd (2.90 to 2.91 Å), 11.0 Pd–Zn (2.62 to 2.74 Å) and 3.7 Zn–Zn (3.14 Å) bonds per nm², for the two new faces together.", "The slab's two sides differ, so its energy and stress are their means, and any pair of numbers is in the order of the terminations.", "The slab is bare and stoichiometric. A learned potential (PET-OMat) chose its cut and starting positions, from which r²SCAN relaxed it, with its middle held. A reconstruction may have been missed, and no other thickness was tried.", "The remaining notes are on the crystal's structure and ground state.", "A real form can lie above another if it is made at high pressure or temperature. DFT can also misrank two forms, as r²SCAN puts rutile above anatase, and hcp Co above bcc.", "Er is calculated as trivalent, with its 4f electrons held in the core, so their moment and levels are left out. Its PAW file is pslibrary's, regenerated with an added f projector that was set by agreement with VASP."], "caution": "The crystal's structure or ground state is in some doubt; see the notes after the results.", "structure": {"cell": {"a": 7.196, "c": 3.794}, "sites": [["Er", "3f", 0.4044, 0, 0], ["Pd", "1a", 0, 0, 0], ["Pd", "2d", "1/3", "2/3", 0.5], ["Zn", "3g", 0.7481, 0, 0.5]], "relaxed_in": "r²SCAN", "starting_structure": "a calculated one from the Materials Project", "slab": {"atoms": 54, "thickness_A": 18.7, "surface_cell": {"a": 3.79, "b": 14.39, "gamma": 90.0}}}, "values": {"mean_surface_energy_J_per_m2": 1.35, "work_function_eV": [3.8, 3.71], "mean_tensile_surface_stress_averaged_over_directions_N_per_m": 0.4, "outer_atoms_move_out_from_slab_middle_A": [{"Zn": -0.15}, {"Zn": -0.29}]}, "ground_state": {"method": "r²SCAN", "program": "our DFT code", "energy_above_hull_meV_per_atom": 14, "magnetic_order_without_4f_moments": "none"}, "notes_on_the_results": {"notes": ["Another cut of this face gives 1.35 J/m², as the mean of its two sides.", "Another cut of this face gives 1.49 J/m².", "The remaining notes are on the crystal's structure and ground state.", "The crystal lies 14 meV per atom above another structure of this formula, one built by analogy with a form of ErPtZn, in space group Pnma."]}, "run_times": {"this_property": ["The learned potential PET-OMat, first guess at the structure, which DFT may not use (9 atoms): 10 s on 4 vCPUs (AMD EPYC).", "The learned potential PET-OMat, screening and relaxations of candidate slabs, 3 runs (at most 112 atoms): from 30 s (1 face) to 4.2 min (10 faces) on 16 vCPUs (AMD EPYC), summing to 5.8 min.", "Our DFT code, r²SCAN relaxation in a fixed cell, 5 runs (cell with vacuum): from 28 s (27 atoms, 36 k-points, 4 steps) to 2.5 min (54 atoms, 30 k-points, 5 steps) on 16 vCPUs (AMD EPYC), summing to 6.2 min.", "Our DFT code, r²SCAN single point, 6 runs: from 27 s (27 atoms, 64 k-points, cell with vacuum) to 3.5 min (54 atoms, 60 k-points, cell with vacuum) on 16 vCPUs (AMD EPYC), summing to 8.7 min.", "Our DFT code, r²SCAN single point, 3 runs (9 atoms): from 34 s (1,152 k-points) to 1.9 min (1,320 k-points) on 4 vCPUs (AMD EPYC), summing to 4.3 min.", "Together these used 5.8 vCPU-hours.", "These runs were for 5 cuts of its faces together."]}}